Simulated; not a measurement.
{"formula": "CsTl3Br4", "space_group": "Cmmm", "property": "refractive index and optical absorption", "method": {"name": "r²SCAN+rVV10 by independent particles, moved to HSE06's gap, without excitons, local fields, phonons or spin–orbit coupling", "program": "dft", "known_error": "In our tests on 54 crystals with direct gaps over 1.2 eV, it missed the refractive index measured below the gap by 3% on average, while Abbe numbers were about a quarter too high, and absorption near the edge was often only half the measured."}, "notes": ["If p, d or f levels of Tl form a band edge, spin–orbit coupling mixes them, which can shrink the spread between polarisations.", "The onsets share the error of HSE06's gap. In our tests on ten halides of Tl or Pb, HSE06 without spin–orbit coupling missed the measured gap by 0.3 eV on average, either way.", "In our tests on five halides of Tl or Pb, HSE06's gap with the coupling was 0.4 to 1.0 eV narrower than the measured one.", "Coordinates of k are in the reciprocal axes of the conventional cell.", "The remaining notes are on the crystal's structure and ground state.", "Without spin–orbit coupling, the gap in r²SCAN+rVV10 of a halide of Tl or Pb is typically about 10% too narrow.", "With spin–orbit coupling a gap in r²SCAN+rVV10 is usually too narrow, so it needn't be nearer the real one than the gap without."], "caution": "Some of these results are doubtful; see the notes after them.", "values": {"refractive_index_at_long_wavelengths": 2.02, "electronic_permittivity": 4.09, "refractive_index_at_589_nm": 2.11, "birefringence_at_long_wavelengths": 0.006, "birefringence_at_589_nm": 0.007, "abbe_number": 15, "onset_of_direct_absorption_at_1_per_μm_eV": 3.38, "onset_above_band_gap_eV": 0.08, "onset_of_direct_absorption_at_10_per_μm_eV": 4.1, "direct_absorption_at_589_nm_per_μm": 0, "efficiency_of_an_ideal_solar_cell_0.5_μm_thick_by_direct_absorption_percent": 1.7}, "structure": {"cell": {"a": 9.566, "b": 13.51, "c": 4.775}, "sites": [["Cs", "2a", 0, 0, 0], ["Tl", "2b", 0.5, 0, 0], ["Tl", "4f", 0.25, 0.25, 0.5], ["Br", "4h", 0.2655, 0, 0.5], ["Br", "4i", 0, 0.2572, 0]], "relaxed_in": "r²SCAN+rVV10", "starting_structure": "a calculated one from the Alexandria database"}, "ground_state": {"method": "r²SCAN+rVV10", "program": "dft", "energy_above_hull_meV_per_atom": 49, "magnetic_order": "none"}, "notes_on_the_results": {"notes": ["Every transition is moved up by 0.45 eV, which makes the least direct gap 3.31 eV, as in HSE06. That is also its band gap, to within 0.02 eV.", "The transition across r²SCAN+rVV10's least direct gap, at the zone-boundary point k = (0, 1, 0.5), is allowed: its Kane energy 2|p|²/m is 1.42 eV, as a mean over polarisations (0.00 along a, 0.00 along b and 4.3 along c).", "Some polarisation reaches 1 per μm at 3.34 eV, and at 3.73 eV all of them do, a spread of 0.38 eV. By axis, it is first reached at 3.35 eV along a, 3.73 eV along b and 3.34 eV along c.", "Up to 10 eV, the mean ε₂, smoothed by 0.1 eV, has peaks of 7.3 at 5.5 eV, 7.2 at 6.3 eV and 5.3 at 7.3 eV.", "Spin–orbit coupling, which is left out, narrows the least direct gap by 0.36 eV, and may move the onsets by as much. A solar cell's efficiency could be far from this one."]}, "run_times": {"this_property": ["HSE06 single point with band energies (8 atoms, 45 k-points, bands at 6 k-points): 25 s on 16 vCPUs (Intel Xeon).", "r²SCAN+rVV10 single point with independent-particle optics (8 atoms, 54 k-points, 91 bands, k·p interpolation between the k-points): 1.7 min on 4 vCPUs (Intel Xeon).", "r²SCAN+rVV10 single point with independent-particle optics (8 atoms, 54 k-points, 1 k-point for the optics, 21 empty bands): 51 s on 4 vCPUs (Intel Xeon).", "Together these used 17 vCPU-minutes."]}}